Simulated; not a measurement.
{"formula": "AlVO4", "space_group": "C2/m", "property": "point defect", "of": {"defect": "Mo on V's site"}, "method": {"name": "HSE06 supercell at one k-point, with the atoms held where r²SCAN left them after a search in PBEsol, and corrected for its size", "program": "VASP 6.6.1, with our DFT code for the band gap and the permittivities, and pydefect 0.10.1 for the correction"}, "notes": ["Charges from +1 to −1 were calculated, in a supercell of 96 atoms whose images lie 9.6 Å apart. There, at one mean-value k-point, away from Γ, VASP relaxed ten defect structures with PBEsol, and then, with r²SCAN, the best at each charge that the defect held. A relaxation stops, often at its first step in the second functional, once it is predicted to gain under 4 meV more in the first or 8 meV in the second, and that gain is counted. One that runs out of steps may have up to 50 meV left. The size correction (after Kumagai and Oba) uses a static permittivity of 11 to 32 by axis.", "Only the nearest neighbours are listed, so longer bonds may be left out.", "In such a compound of V, HSE06's gap may be too wide as well as too narrow, and the levels' depths err with it.", "The remaining notes are on the crystal's structure and ground state.", "In our tests on thirteen oxides of pentavalent V, the gap in r²SCAN was from 13% narrower than the measured one to 30% wider, and more often wider."], "caution": "Some of these results are doubtful; see the notes after them.", "structure": {"cell": {"a": 11.665, "b": 3.601, "c": 6.372, "beta": 107.87}, "sites": [["Al", "4i", 0.2053, 0, 0.3179], ["V", "4i", 0.1012, 0, 0.7386], ["O", "4i", 0.0515, 0, 0.3465], ["O", "4i", 0.1405, 0, 0.0088], ["O", "4i", 0.2616, 0, 0.6476], ["O", "4i", 0.3667, 0, 0.3027]], "relaxed_in": "r²SCAN", "starting_structure": "a calculated one from the Alexandria database"}, "values": {"host_band_gap_eV": 3.87, "stable_charges": [1, 0], "further_charges_may_be_stable": true, "transition_levels": [{"charges": "+1/0", "above_valence_band_eV": 2.81, "below_conduction_band_eV": 1.06}]}, "ground_state": {"method": "r²SCAN", "program": "our DFT code", "energy_above_hull_meV_per_atom": 11, "magnetic_order": "none"}, "notes_on_the_results": {"notes": ["VASP then ran HSE06 on two of the defect's structures and on the perfect cell, with the atoms held. Those are the states that were stable in r²SCAN or might become so, with any other spin that lay lowest in PBEsol but that neither of the two could hold, and the hybrid hasn't tested any other charge. The valence-band top is the perfect cell's highest level, moved by r²SCAN's step from its k-point to the true top, and the gap of 3.9 eV is HSE06's by our DFT code.", "As the Fermi level rises through the gap, the defect's charge goes from +1 to 0. (+1/0) lies 2.81 eV above the valence-band top and 1.06 eV below the conduction-band bottom. No negative state was found to be stable in the gap.", "Counting from the valence-band top, the study from r²SCAN's energies, in the same gap, has (+1/0) at 3.05 eV.", "At a charge of +1, it has 4 O at 1.72 to 1.88 Å, where V had 4 O at 1.64 to 1.87 Å. At a charge of 0, with one unpaired electron and 80% of the atoms' spin on one V, it has 6 O at 1.76 to 2.13 Å, where V had 5 O at 1.64 to 2.12 Å.", "At a charge of 0, HSE06 leaves a force of 1.4 eV/Å, net of any in the perfect cell, on an atom, so that state might gain up to some tenths of an eV by relaxing.", "Where Mo has a partly filled d or f shell, its levels are less sure, since its structures and spins come from semilocal functionals, and a hybrid too can misplace such a shell. At a charge of −1 the extra electrons spread widely from each of the search's usual starting structures that settled in PBEsol, whose conduction band lies too low. A DX centre isn't ruled out.", "The remaining notes are on the crystal's structure and ground state.", "The crystal lies 11 meV per atom above another structure of this formula, one from the Materials Project in space group P-1."], "on_the_method": {"known_error": "Twenty donors' levels were 0.13 eV from measured ones on average, but the eight deeper than 0.1 eV were 0.3 off and the worst 1.2."}}, "run_times": {"this_property": ["Our DFT code, r²SCAN single point (12 atoms, 80 k-points): 7 s on 4 vCPUs (Intel Xeon).", "Our DFT code, HSE06 single point with band energies (12 atoms, 80 k-points, bands at 8 k-points): 76 s on 16 vCPUs (Intel Xeon).", "Our DFT code, r²SCAN single point with band energies (12 atoms, 196 k-points, bands at 4 k-points): 13 s on 4 vCPUs (Intel Xeon).", "Our DFT code, r²SCAN DFPT Γ-point phonons, permittivity and Born charges with their ground state (12 atoms, 120 k-points, further k-points of its own for the field's response): 20 s on 16 vCPUs (AMD EPYC).", "pydefect, finite-size charge corrections, 11 runs: 2 to 3 s each on 4 vCPUs, summing to 23 s.", "Its runs, timed or not, include those on the perfect crystal, and the semilocal search for the defect's structures."]}}